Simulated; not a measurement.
{"material": "KTa₀.₅Nb₀.₅O₃/Na₀.₅Ag₀.₅Nb₀.₅Sb₀.₅O₃ on KTa₀.₅Nb₀.₅O₃(001)", "family": "junctions of perovskite oxides", "design": {"substrate": "KTa0.5Nb0.5O3", "face": "001", "first": "KTa0.5Nb0.5O3", "second": "Na0.5Ag0.5Nb0.5Sb0.5O3"}, "junction": "KTa₀.₅Nb₀.₅O₃/Na₀.₅Ag₀.₅Nb₀.₅Sb₀.₅O₃ on KTa₀.₅Nb₀.₅O₃(001)", "structure": "perovskite", "substrate": "KTa₀.₅Nb₀.₅O₃", "face": "(001)", "method": {"program": "dft", "version": "0.2.0 for most permittivities and relaxations of superlattices", "settings": "PAW at 520 eV. Each layer is relaxed in r²SCAN as a strained bulk crystal. Its band edges are those of a dielectric-dependent hybrid, which is PBE0 with its share of exact exchange set once to the inverse of the layer's electronic permittivity in r²SCAN. r²SCAN adds the shifts from a finer k-mesh and from spin–orbit coupling. The potentials at the atoms of an r²SCAN superlattice line up the two layers, whose middles are held while the interfaces relax, and the barriers are the mean of its two interfaces'."}, "check_against_measurements": {"summary": "The barrier for holes was compared with five measured junctions (Schafranek et al., 2011; Treske et al., 2015; Baniecki et al., 2017; Kim et al., 2019; Hoffmann et al., 2026), which are too few for a verdict. Two of the five are photoemission values that their authors think 0.3 and 0.4 eV too small, and two more junctions were left out since laboratories disagree. Its mean error was 0.58 eV in a value, more than the measured values' mean size of 0.34 eV, and 0.43 eV in a change between two junctions, which beats predicting no change (0.73 eV) only through one of the five. Two barriers calculated as 1.1 eV were measured as 0.16 and 0.30 eV, and one calculated as −0.54 eV as 0.15 eV. HSE06, which hadn't been chosen beforehand, did better on the same five, with 0.37 eV in a value and 0.16 eV in a change. The barrier for electrons did worse than predicting no change, with a mean error of 1.2 eV on six junctions, whose values were derived from valence offsets and gaps, or from tunnelling fits that their authors call underestimates (Kim et al., 2017 and 2019; Cho et al., 2021). Alloys and the gaps are unchecked.", "properties": {"barrier for holes": {"bar": "missed, with too few cases, an error in a change of 0.43 eV, against a bar of 0.35 and 0.73 for predicting no change, and an error in a value of 0.58 eV, against a bar of 0.17", "least_change_taken_as_resolved": "0.75 eV"}}, "failed": {"barrier for electrons": "an error in a change of 0.83 eV, against a bar of 0.13 and 0.27 for predicting no change"}}, "warnings": "An alloy is one small ordered cell, the interfaces are undoped, and the atoms don't vibrate. Whether a layer could be grown, or would relax its strain, separate or take another structure, is untested. Each bulk layer keeps a centre of inversion, so a ferroelectric is calculated unpolarised. The superlattice's free planes can polarise. In five junctions with a titanate, barring their moves in the plane changed the r²SCAN line-up by up to 0.05 eV. Relaxed in the DFT code's r²SCAN, eleven alloys' lattice constants lay from 0.1% below to 0.8% above the interpolated ones, so an alloy's strains can be out by that much. Two B cations in equal amounts are in rock-salt order, whose gap may be far from a random alloy's. The layers share an AO plane at one interface and a BO₂ plane at the other, and the barriers are the mean of the two. Those planes leave no charge even where the cations' valences differ, so any electron gas is left out.", "definitions": "The barrier for electrons is the second layer's conduction edge less the first's, and that for holes is the first's valence edge less the second's. Of the four methods, the last is the result, and the only one that the check against measurements speaks of. The substrate only sets the lattice in the plane. Strain is positive under tension, against a lattice that in an alloy is interpolated linearly between calculated ones.", "barriers_from_the_first_layer_into_the_second_eV": {"r²SCAN": {"electrons": 0.291, "holes": -0.524}, "HSE06": {"electrons": 0.292, "holes": -0.414}, "dielectric-dependent hybrid": {"electrons": 0.315, "holes": -0.353}, "that hybrid with spin–orbit coupling": {"electrons": 0.399, "holes": -0.38}}, "calculated_alignment": "staggered (type II)", "layers": [{"material": "KTa₀.₅Nb₀.₅O₃", "is_an_ordered_model_of_an_alloy": true, "strains_along_the_cell_vectors_in_the_plane_percent": [0.0, 0.0], "principal_strains_in_the_plane_percent": [0.0, 0.0], "strain_along_the_growth_percent": 0.01, "mean_bonds_A": {"Ta–O": 1.995, "Nb–O": 1.998}, "mean_B_O_B_angles_degrees": {"in the plane": 180.0, "across the plane": 180.0}, "electronic_permittivity_r2scan": 5.31, "share_of_exact_exchange": 0.188, "orbitals_of_the_edges_r2scan": {"valence": {"O 2p": 1.0}, "conduction": {"Ta 5d": 0.425, "Nb 4d": 0.57}}, "gap_eV": {"r²SCAN": 2.243, "HSE06": 3.16, "dielectric-dependent hybrid": 3.372, "that hybrid with spin–orbit coupling": 3.288}, "structure_before_relaxing_A": {"symbols": ["O", "O", "O", "O", "O", "O", "O", "O", "O", "O", "O", "O", "Ta", "Nb", "Nb", "Ta", "K", "K", "K", "K"], "cell": [[5.647, 0.0, 0.0], [0.0, 5.647, 0.0], [0.0, 0.0, 7.986]], "positions": [[1.270575, 1.552925, -0.199652], [4.094075, 1.270575, 0.199652], [1.552925, 4.376425, -0.199652], [4.376425, 4.094075, 0.199652], [0.282348, 0.0, 1.9965], [2.541152, 2.8235, 1.9965], [1.270575, 1.552925, 4.192652], [4.094075, 1.270575, 3.793348], [1.552925, 4.376425, 4.192652], [4.376425, 4.094075, 3.793348], [-0.282348, 0.0, 5.9895], [3.105848, 2.8235, 5.9895], [0.0, 0.0, 0.0], [2.8235, 2.8235, 0.0], [0.0, 0.0, 3.993], [2.8235, 2.8235, 3.993], [2.8235, 0.0, 1.9965], [0.0, 2.8235, 1.9965], [2.8235, 0.0, 5.9895], [0.0, 2.8235, 5.9895]]}, "structure_after_relaxing_A": {"symbols": ["O", "O", "O", "O", "O", "O", "O", "O", "O", "O", "O", "O", "Ta", "Nb", "Nb", "Ta", "K", "K", "K", "K"], "cell": [[5.647, 0.0, 0.0], [0.0, 5.647, 0.0], [-1.2e-05, 0.0, 7.986688]], "positions": [[1.410686, 1.41068, 7.986682], [4.236313, 1.410696, -1e-06], [1.410675, 4.236304, 7.986689], [4.236302, 4.23632, 6e-06], [-4e-06, 1e-05, 1.995124], [2.823498, 2.82351, 1.99822], [1.412807, 1.412804, 3.993343], [4.234192, 1.41282, 3.993338], [1.412796, 4.23418, 3.99335], [4.234181, 4.234196, 3.993345], [5.646992, -1e-05, 5.991564], [2.823489, 2.82349, 5.988467], [-0.0, -0.0, -0.0], [2.8235, 2.8235, 0.0], [-6e-06, -0.0, 3.993344], [2.823494, 2.8235, 3.993344], [2.823507, 3e-06, 1.99668], [-1.3e-05, 2.823503, 1.996664], [2.823481, -3e-06, 5.990008], [1e-06, 2.823497, 5.990024]]}}, {"material": "Na₀.₅Ag₀.₅Nb₀.₅Sb₀.₅O₃", "is_an_ordered_model_of_an_alloy": true, "strains_along_the_cell_vectors_in_the_plane_percent": [2.71, 2.71], "principal_strains_in_the_plane_percent": [2.71, 2.71], "strain_along_the_growth_percent": -1.06, "mean_bonds_A": {"Nb–O": 2.002, "Sb–O": 1.998}, "mean_B_O_B_angles_degrees": {"in the plane": 163.9, "across the plane": 155.9}, "electronic_permittivity_r2scan": 4.99, "share_of_exact_exchange": 0.201, "orbitals_of_the_edges_r2scan": {"valence": {"O 2p": 0.652, "Ag 4d": 0.346}, "conduction": {"O 2s": 0.15, "O 2p": 0.125, "Nb 5s": 0.007, "Nb 4d": 0.437, "Sb 5s": 0.273}}, "gap_eV": {"r²SCAN": 2.01, "HSE06": 3.037, "dielectric-dependent hybrid": 3.335, "that hybrid with spin–orbit coupling": 3.308}, "structure_before_relaxing_A": {"symbols": ["O", "O", "O", "O", "O", "O", "O", "O", "O", "O", "O", "O", "Nb", "Sb", "Sb", "Nb", "Na", "Ag", "Na", "Ag"], "cell": [[5.647, 0.0, 0.0], [0.0, 5.647, 0.0], [0.0, 0.0, 7.652237]], "positions": [[1.270575, 1.552925, -0.19129], [4.094075, 1.270575, 0.19129], [1.552925, 4.376425, -0.19129], [4.376425, 4.094075, 0.19129], [0.282374, 0.0, 1.913059], [2.541126, 2.8235, 1.913059], [1.270575, 1.552925, 4.017408], [4.094075, 1.270575, 3.634829], [1.552925, 4.376425, 4.017408], [4.376425, 4.094075, 3.634829], [-0.282374, 0.0, 5.739178], [3.105874, 2.8235, 5.739178], [0.0, 0.0, 0.0], [2.8235, 2.8235, 0.0], [0.0, 0.0, 3.826119], [2.8235, 2.8235, 3.826119], [2.8235, 0.0, 1.913059], [0.0, 2.8235, 1.913059], [2.8235, 0.0, 5.739178], [0.0, 2.8235, 5.739178]]}, "structure_after_relaxing_A": {"symbols": ["O", "O", "O", "O", "O", "O", "O", "O", "O", "O", "O", "O", "Nb", "Sb", "Sb", "Nb", "Na", "Ag", "Na", "Ag"], "cell": [[5.647, 0.0, 0.0], [0.0, 5.647, 0.0], [0.002298, 1.2e-05, 7.693649]], "positions": [[1.432957, 1.396386, 7.40905], [4.210636, 1.390868, 0.282507], [1.438662, 4.256144, 7.411143], [4.216341, 4.250626, 0.284599], [0.407452, 0.002346, 1.926873], [2.409601, 2.823193, 1.918024], [1.430295, 1.395522, 4.125476], [4.214186, 1.39079, 3.570165], [1.435112, 4.256222, 4.123485], [4.219002, 4.251489, 3.568173], [5.241846, -0.002334, 5.766776], [3.239697, 2.823819, 5.775626], [-0.0, -0.0, -0.0], [2.8235, 2.8235, -0.0], [0.001149, 6e-06, 3.846825], [2.824649, 2.823506, 3.846825], [2.861843, -0.001682, 1.927233], [-0.031287, 2.822138, 1.912806], [2.787455, 0.001694, 5.766417], [0.033584, 2.824874, 5.780843]]}}], "superlattice": {"thicknesses_A": {"KTa₀.₅Nb₀.₅O₃": 22.0, "Na₀.₅Ag₀.₅Nb₀.₅Sb₀.₅O₃": 25.0}, "atoms_held": [1, 3, 6, 8, 11, 14, 17, 20, 23, 26, 29, 31, 34, 36, 39, 42, 45, 48, 51, 53, 56, 59, 63, 66, 70, 73, 76, 79, 82, 85, 89, 92, 95, 98, 102, 105, 108, 111, 115, 118], "structure_before_relaxing_A": {"symbols": ["O", "O", "O", "O", "O", "O", "O", "O", "O", "O", "O", "O", "O", "O", "O", "O", "O", "O", "O", "O", "O", "O", "O", "O", "O", "O", "O", "O", "O", "O", "O", "O", "O", "Ta", "Ta", "Ta", "Nb", "Nb", "Nb", "Nb", "Nb", "Ta", "Ta", "Ta", "K", "K", "K", "K", "K", "K", "K", "K", "K", "K", "K", "O", "O", "O", "O", "O", "O", "O", "O", "O", "O", "O", "O", "O", "O", "O", "O", "O", "O", "O", "O", "O", "O", "O", "O", "O", "O", "O", "O", "O", "O", "O", "O", "O", "O", "O", "O", "O", "O", "O", "Nb", "Nb", "Nb", "Sb", "Sb", "Sb", "Sb", "Sb", "Sb", "Sb", "Nb", "Nb", "Nb", "Na", "Na", "Na", "Ag", "Ag", "Ag", "Na", "Na", "Na", "Na", "Ag", "Ag", "Ag"], "cell": [[5.647, 0.0, 0.0], [0.0, 5.647, 0.0], [0.007436, 3.9e-05, 46.967751]], "positions": [[1.418134, 1.410719, 46.967745], [1.410686, 1.41068, 7.986682], [1.410674, 1.41068, 15.97337], [4.236301, 1.410696, 7.986687], [4.236289, 1.410696, 15.973375], [1.410687, 4.236304, 1e-06], [1.410675, 4.236304, 7.986689], [1.410663, 4.236304, 15.973377], [4.23629, 4.23632, 7.986694], [4.236278, 4.23632, 15.973382], [5.646996, 1e-05, 1.995124], [5.646984, 1e-05, 9.981812], [5.646972, 5.64701, 17.9685], [2.823498, 2.82351, 1.99822], [2.823486, 2.82351, 9.984908], [2.823474, 2.82351, 17.971596], [1.412807, 1.412804, 3.993343], [1.412795, 1.412804, 11.980031], [1.412783, 1.412804, 19.966719], [4.234192, 1.41282, 3.993338], [4.23418, 1.41282, 11.980026], [4.234168, 1.41282, 19.966714], [1.412796, 4.23418, 3.99335], [1.412784, 4.23418, 11.980038], [1.412772, 4.23418, 19.966726], [4.234181, 4.234196, 3.993345], [4.234169, 4.234196, 11.980033], [4.234157, 4.234196, 19.966721], [5.646992, 5.64699, 5.991564], [5.64698, 5.64699, 13.978252], [2.823489, 2.82349, 5.988467], [2.823477, 2.82349, 13.975155], [2.823465, 2.82349, 21.961843], [0.0, -0.0, 0.0], [5.646988, 5.647, 7.986688], [5.646976, 5.647, 15.973376], [2.823488, 2.8235, 7.986688], [2.823476, 2.8235, 15.973376], [5.646994, 5.647, 3.993344], [5.646982, 5.647, 11.980032], [5.64697, 5.647, 19.96672], [2.823494, 2.8235, 3.993344], [2.823482, 2.8235, 11.980032], [2.82347, 2.8235, 19.96672], [2.823507, 3e-06, 1.99668], [2.823495, 5.647003, 9.983368], [2.823483, 5.647003, 17.970056], [5.646987, 2.823503, 1.996664], [5.646975, 2.823503, 9.983352], [5.646963, 2.823503, 17.97004], [2.823481, 5.646997, 5.990008], [2.823469, 5.646997, 13.976696], [5.647001, 2.823497, 5.990024], [5.646989, 2.823497, 13.976712], [5.646977, 2.823497, 21.9634], [1.431201, 1.396377, 23.602205], [1.433499, 1.396389, 31.295854], [1.435797, 1.396401, 38.989503], [4.211178, 1.390871, 24.169311], [4.213476, 1.390883, 31.86296], [4.215774, 1.390895, 39.556609], [4.210636, 1.390868, 0.282507], [1.436906, 4.256135, 23.604298], [1.439204, 4.256147, 31.297947], [1.441502, 4.256159, 38.991596], [4.216883, 4.250629, 24.171403], [4.219181, 4.250641, 31.865052], [4.221479, 4.250653, 39.558701], [4.216341, 4.250626, 0.284599], [0.407994, 0.002349, 25.813677], [0.410292, 0.002361, 33.507326], [0.41259, 0.002373, 41.200975], [2.410143, 2.823196, 25.804828], [2.412441, 2.823208, 33.498477], [2.414739, 2.82322, 41.192126], [1.430837, 1.395525, 28.01228], [1.433135, 1.395537, 35.705929], [1.435433, 1.395549, 43.399578], [4.214728, 1.390793, 27.456969], [4.217026, 1.390805, 35.150618], [4.219324, 1.390817, 42.844267], [1.435654, 4.256225, 28.010289], [1.437952, 4.256237, 35.703938], [1.44025, 4.256249, 43.397587], [4.219544, 4.251492, 27.454977], [4.221842, 4.251504, 35.148626], [4.22414, 4.251516, 42.842275], [5.24009, 5.644657, 21.959931], [5.242388, 5.644669, 29.65358], [5.244686, 5.644681, 37.347229], [5.246984, 5.644693, 45.040878], [3.240239, 2.823822, 29.66243], [3.242537, 2.823834, 37.356079], [3.244835, 2.823846, 45.049728], [5.647542, 5.647003, 23.886804], [5.64984, 5.647015, 31.580453], [5.652138, 5.647027, 39.274102], [2.824042, 2.823503, 23.886804], [2.82634, 2.823515, 31.580453], [2.828638, 2.823527, 39.274102], [2.8235, 2.8235, -0.0], [5.648691, 5.647009, 27.733629], [5.650989, 5.647021, 35.427278], [5.653287, 5.647033, 43.120927], [2.825191, 2.823509, 27.733629], [2.827489, 2.823521, 35.427278], [2.829787, 2.823533, 43.120927], [2.862385, 5.645321, 25.814037], [2.864683, 5.645333, 33.507686], [2.866981, 5.645345, 41.201335], [5.616255, 2.822141, 25.79961], [5.618553, 2.822153, 33.493259], [5.620851, 2.822165, 41.186908], [2.785699, 0.001685, 21.959572], [2.787997, 0.001697, 29.653221], [2.790295, 0.001709, 37.34687], [2.792593, 0.001721, 45.040519], [0.034126, 2.824877, 29.667647], [0.036424, 2.824889, 37.361296], [0.038722, 2.824901, 45.054945]]}, "structure_after_relaxing_A": {"symbols": ["O", "O", "O", "O", "O", "O", "O", "O", "O", "O", "O", "O", "O", "O", "O", "O", "O", "O", "O", "O", "O", "O", "O", "O", "O", "O", "O", "O", "O", "O", "O", "O", "O", "Ta", "Ta", "Ta", "Nb", "Nb", "Nb", "Nb", "Nb", "Ta", "Ta", "Ta", "K", "K", "K", "K", "K", "K", "K", "K", "K", "K", "K", "O", "O", "O", "O", "O", "O", "O", "O", "O", "O", "O", "O", "O", "O", "O", "O", "O", "O", "O", "O", "O", "O", "O", "O", "O", "O", "O", "O", "O", "O", "O", "O", "O", "O", "O", "O", "O", "O", "O", "Nb", "Nb", "Nb", "Sb", "Sb", "Sb", "Sb", "Sb", "Sb", "Sb", "Nb", "Nb", "Nb", "Na", "Na", "Na", "Ag", "Ag", "Ag", "Na", "Na", "Na", "Na", "Ag", "Ag", "Ag"], "cell": [[5.647, 0.0, 0.0], [0.0, 5.647, 0.0], [0.007436, 3.9e-05, 46.967751]], "positions": [[1.438807, 1.387072, 46.859268], [1.410686, 1.41068, 7.986682], [1.411489, 1.412489, 15.959344], [4.236301, 1.410696, 7.986687], [4.235215, 1.412973, 15.978947], [1.430126, 4.234044, -0.086726], [1.410675, 4.236304, 7.986689], [1.411178, 4.235826, 15.959724], [4.23629, 4.23632, 7.986694], [4.23493, 4.235944, 15.979288], [5.719825, -0.002163, 2.00913], [5.646984, 1e-05, 9.981812], [5.678104, 5.649217, 17.954636], [2.746154, 2.805422, 2.010826], [2.823486, 2.82351, 9.984908], [2.786712, 2.824411, 17.970731], [1.410724, 1.406711, 4.032126], [1.412795, 1.412804, 11.980031], [1.42414, 1.401706, 20.017392], [4.232749, 1.406345, 3.984174], [4.23418, 1.41282, 11.980026], [4.234804, 1.412779, 19.903852], [1.411721, 4.228094, 4.026464], [1.412784, 4.23418, 11.980038], [1.423795, 4.248877, 20.015285], [4.233173, 4.227063, 3.979621], [4.234169, 4.234196, 11.980033], [4.235289, 4.237801, 19.900703], [5.636342, 5.642277, 5.999334], [5.64698, 5.64699, 13.978252], [2.834565, 2.820902, 5.984178], [2.823477, 2.82349, 13.975155], [2.964005, 2.830803, 21.919733], [-0.029359, -0.015916, 0.013951], [5.646988, 5.647, 7.986688], [5.647796, 5.64782, 15.972423], [2.823488, 2.8235, 7.986688], [2.819655, 2.824192, 15.966132], [5.65714, 5.640785, 3.99639], [5.646982, 5.647, 11.980032], [5.644958, 5.649854, 19.957206], [2.824848, 2.816428, 4.003847], [2.823482, 2.8235, 11.980032], [2.838679, 2.826616, 19.951507], [2.81537, -0.008719, 2.020454], [2.823495, 5.647003, 9.983368], [2.82266, 5.648598, 17.964567], [5.65277, 2.812169, 2.015841], [5.646975, 2.823503, 9.983352], [5.650439, 2.825071, 17.961015], [2.825928, 5.6434, 5.993899], [2.823469, 5.646997, 13.976696], [5.645942, 2.820358, 5.993834], [5.646989, 2.823497, 13.976712], [5.653616, 2.826629, 21.916764], [1.462245, 1.379553, 23.689679], [1.433499, 1.396389, 31.295854], [1.430921, 1.404175, 38.979565], [4.245194, 1.414504, 24.048563], [4.213476, 1.390883, 31.86296], [4.211051, 1.385601, 39.547403], [4.239019, 1.391861, 0.12662], [1.4552, 4.267548, 23.699658], [1.439204, 4.256147, 31.297947], [1.448977, 4.262763, 39.006963], [4.238344, 4.246267, 24.053391], [4.219181, 4.250641, 31.865052], [4.230217, 4.24576, 39.559764], [4.238343, 4.231419, 0.159046], [0.353044, 0.01584, 25.829339], [0.410292, 0.002361, 33.507326], [0.398519, 0.04276, 41.195055], [2.471931, 2.821773, 25.802663], [2.412441, 2.823208, 33.498477], [2.438798, 2.807092, 41.193347], [1.401128, 1.42304, 28.010869], [1.433135, 1.395537, 35.705929], [1.343254, 1.495009, 43.396842], [4.18574, 1.365069, 27.477831], [4.217026, 1.390805, 35.150618], [4.138304, 1.296543, 42.914849], [1.455634, 4.278892, 27.997256], [1.437952, 4.256237, 35.703938], [1.555247, 4.359301, 43.331577], [4.243713, 4.226007, 27.463058], [4.221842, 4.251504, 35.148626], [4.333183, 4.154738, 42.861021], [5.473597, 5.647009, 21.925275], [5.240302, 5.636855, 29.65955], [5.244686, 5.644681, 37.347229], [5.368858, 5.584744, 45.037928], [3.239586, 2.824668, 29.66518], [3.242537, 2.823834, 37.356079], [3.123662, 2.833572, 45.064383], [5.709663, 5.651309, 23.887199], [5.64984, 5.647015, 31.580453], [5.650495, 5.651087, 39.269483], [2.839278, 2.826435, 23.875543], [2.82634, 2.823515, 31.580453], [2.830504, 2.821932, 39.274071], [2.83453, 2.813467, 0.038063], [5.644099, 5.647413, 27.745499], [5.650989, 5.647021, 35.427278], [5.669684, 5.648386, 43.113986], [2.829186, 2.82302, 27.736361], [2.827489, 2.823521, 35.427278], [2.828675, 2.828405, 43.127717], [2.867943, 5.639912, 25.779154], [2.864683, 5.645333, 33.507686], [2.866049, 5.620225, 41.211188], [5.626714, 2.821893, 25.810553], [5.618553, 2.822153, 33.493259], [5.626935, 2.808668, 41.184162], [2.853661, 0.001761, 21.913782], [2.788352, 0.009162, 29.652156], [2.790295, 0.001709, 37.34687], [2.831134, 0.024177, 45.053124], [0.035139, 2.829434, 29.667293], [0.036424, 2.824889, 37.361296], [0.025088, 2.824531, 45.060642]]}}, "run_times": ["r²SCAN relaxation of a strained layer in the DFT code, 4 runs (20 atoms): 31 to 108 s each on 16 vCPUs (AMD EPYC, Intel Xeon).", "r²SCAN bands and permittivity of a strained layer in the DFT code, 2 runs (20 atoms): 55 to 172 s each on 16 vCPUs (AMD EPYC, Intel Xeon).", "r²SCAN, HSE06, dielectric-dependent hybrid and spin–orbit levels of a strained layer in the DFT code, 2 runs (20 atoms): 58 to 273 s each on 16 vCPUs (AMD EPYC, Intel Xeon).", "r²SCAN relaxation of the superlattice (120 atoms): 162 s on 16 vCPUs (AMD EPYC)."]}